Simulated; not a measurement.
{"formula": "Li6NBr3", "space_group": "Ibca", "property": "point defect", "of": {"defect": "Ni on Li's site", "site": ["Li", "16f", 0.1123, 0.0667, 0.9465]}, "method": {"name": "r²SCAN supercell at one k-point, searched from several starting structures in PBEsol, corrected for its size, and set against HSE06's band edges", "program": "VASP 6.6.1, with our DFT code for the band edges and the permittivity, and pydefect 0.10.1 for the correction", "known_error": "Twenty-nine levels of Ti to Cu, nearly all in tetrahedral semiconductors, were 0.2 eV from measured ones on average, but both in gaps of over 3.5 eV were 0.8 too high; formation energies were 0.5 eV off for Schottky and Frenkel pairs, nearly all in halides, and a like calculation of neutral oxygen vacancies was 0.8 eV off."}, "notes": ["Only the nearest neighbours are listed, so longer bonds may be left out.", "The remaining notes are on the crystal's structure and ground state.", "The gap in r²SCAN is typically 20 to 30% too narrow, by our tests."], "caution": "Some of these results are doubtful; see the notes after them.", "structure": {"cell": {"a": 11.409, "b": 11.508, "c": 22.569}, "sites": [["Li", "16f", 0.0649, 0.1058, 0.0578], ["Li", "16f", 0.1066, 0.1114, 0.4646], ["Li", "16f", 0.1123, 0.0667, 0.9465], ["Li", "16f", 0.1358, 0.142, 0.2191], ["Li", "16f", 0.1462, 0.1792, 0.8067], ["Li", "16f", 0.1839, 0.1442, 0.6934], ["N", "8a", 0, 0, 0], ["N", "8b", 0.25, 0.25, 0.25], ["Br", "8c", 0.4713, 0, 0.25], ["Br", "8d", 0.25, 0.2306, 0], ["Br", "8e", 0, 0.25, 0.1368], ["Br", "8e", 0, 0.25, 0.3857], ["Br", "16f", 0.231, 0.0102, 0.127]], "relaxed_in": "r²SCAN", "starting_structure": "a calculated one from the Materials Project"}, "values": {"stable_charges": null, "transition_levels": null, "formation_energy_with_fermi_level_at_valence_band_top_eV": null, "formation_energy_with_fermi_level_in_mid_gap_eV": null}, "ground_state": {"method": "r²SCAN", "program": "our DFT code", "energy_above_hull_meV_per_atom": 8, "magnetic_order": "none"}, "notes_on_the_results": {"notes": ["Charges from +3 to −1 were calculated, in a supercell of 80 atoms whose images lie 11.4 Å apart. There, at one mean-value k-point, away from Γ, VASP relaxed 25 defect structures with PBEsol, and then, with r²SCAN, the best at each charge that the defect held. A relaxation stops, often at its first step in the second functional, once it is predicted to gain under 4 meV more in the first or 8 meV in the second, and that gain is counted. One that runs out of steps may have up to 50 meV left. The size correction (after Kumagai and Oba) uses a static permittivity of 8.0 to 8.2 by axis. Of three sites it is on the one that is lowest at a charge of +1, by 0.02 and 0.06 eV in PBEsol. Its other charges were started only there, and on another site its levels may differ. Of the six sites that Li has, only three were calculated.", "The band edges are HSE06's, by our DFT code, 3.5 eV apart. Aligned by the mean electrostatic potential, HSE06's valence-band top lies 0.59 eV below r²SCAN's, and its conduction-band bottom 0.03 eV above r²SCAN's, whose gap is 2.86 eV with the supercell's settings. Unless it is said below, a deep level stays put while those edges move, so its depth changes by that edge's shift.", "The defect's levels aren't settled, since at a charge of +3 the whole cell rearranged. Started from the same rearrangement, the perfect supercell gains nothing that matters in PBEsol, so the rearrangement is the defect's own, and reaches too far for this cell.", "The study goes on without counting those runs of the defect, so none of the numbers below is settled. As the Fermi level rises through the gap, the defect's charge goes from +1 to 0, then −1. (+1/0) lies 1.00 eV above the valence-band top and 2.48 eV below the conduction-band bottom. (0/−1) lies 2.79 eV above the valence-band top and 0.69 eV below the conduction-band bottom.", "At a charge of +1, with two unpaired electrons and 73% of the atoms' spin on one Ni, it has 1 N at 1.75 Å and 2 Br at 2.40 to 2.66 Å, where Li had 1 N at 1.92 Å and 3 Br at 2.52 to 2.82 Å (of which 1 Br is now 3.13 Å away), and lies 0.3 Å off the site. At a charge of 0, with one unpaired electron and 86% of the atoms' spin on one Ni, it has 1 N at 1.77 Å and 1 Br at 2.36 Å, where Li had 1 N at 1.92 Å and 3 Br at 2.52 to 2.82 Å (of which 2 Br are now 3.32 to 3.58 Å away), and lies 0.7 Å off the site. At a charge of −1, it has 1 N at 1.79 Å and 1 Br at 2.35 Å, where Li had 1 N at 1.92 Å and 3 Br at 2.52 to 2.82 Å (of which 2 Br are now 3.53 to 3.77 Å away), and lies 0.8 Å off the site.", "Formation energy, not settled: 1.70 eV with the Fermi level in mid-gap (0.70 eV at the valence-band top and 1.01 eV at the conduction-band bottom), under the conditions of growth that favour the defect most, with chemical potentials, counted from the elements at 0 K, of 0.00 eV for Ni and −0.32 eV for Li, in equilibrium with N₂ gas at 1000 K and 1 bar, elemental Ni, solid LiBr from the Materials Project and solid Li₅NBr₂ from the Materials Project. These energies put the crystal 8 meV per atom above its competing phases of other formulas, which is within the functional's error, so it is taken as level with them, which narrows the chemical potentials' range or fixes them.", "At a charge of +1 the defect can capture an electron from the conduction-band bottom, which frees 2.48 eV. Its luminescence isn't settled, since its levels aren't, so these numbers are only for information. The atoms then move, by 5.3 amu^½ Å in mass-weighted distance, and give 0.85 eV to phonons, so the emission peaks at 1.64 eV. Of that relaxation, 0.32 eV is the correction for the cell's size, mostly for the ions' polarisation beyond it. The motion and its forces are only those within the cell. By the forces that set off that motion, the phonons' mean energy is 49 meV, and so the Huang–Rhys factor is 17. That makes the band 0.48 eV wide at half its height in the cold, and 0.56 eV at 300 K. The two states' parabolas cross 0.79 eV up, which is the classical barrier to capture without light. Any error in HSE06's gap passes into these energies.", "At a charge of +3 at least one starting structure didn't settle, or rearranged the whole cell, and is left out. Where Ni has a partly filled d or f shell, its levels are less sure, since r²SCAN misplaces such a shell.", "These further numbers aren't settled. Another state at a charge of +3 isn't counted, since the whole cell rearranged. If it is counted, then by r²SCAN's own states, at +3, +1, 0 and −1, the uncounted state at a charge of +3 misses being stable by 1.22 eV."]}, "run_times": {"this_property": ["Our DFT code, r²SCAN single point (80 atoms, 9 k-points): 12 s on 16 vCPUs (AMD EPYC).", "Our DFT code, HSE06 single point (80 atoms, 4 k-points): 5.3 min on 32 vCPUs (AMD EPYC).", "Our DFT code, r²SCAN single point with band energies (80 atoms, 16 k-points, bands at 4 k-points): 20 s on 16 vCPUs (AMD EPYC).", "Our DFT code, r²SCAN DFPT Γ-point phonons, permittivity and Born charges with their ground state (80 atoms, 16 k-points, further k-points of its own for the field's response): 9.6 min on 16 vCPUs (AMD EPYC).", "pydefect, finite-size charge corrections, 24 runs: 2 to 4 s each on 4 vCPUs, summing to 62 s.", "Its runs, timed or not, include those on the perfect crystal, and any on an element, but not those behind its hull of competing phases."]}}